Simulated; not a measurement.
{"formula": "SnGeTe2", "space_group": "R3m", "property": "point defect", "of": {"defect": "Sn on Ge's site"}, "method": {"name": "r²SCAN+rVV10 supercell at one k-point, searched from several starting structures in PBEsol, corrected for its size, and set against HSE06's band edges", "program": "VASP 6.6.1, with our DFT code for the band edges and the permittivity, and pydefect 0.10.1 for the correction", "known_error": "This sort of defect wasn't checked systematically, but donors' levels deeper than 0.1 eV were 0.4 eV from measured ones on average, and anion vacancies' 0.6 eV; formation energies were 0.5 eV off for Schottky and Frenkel pairs, nearly all in halides, and a like calculation of neutral oxygen vacancies was 0.8 eV off."}, "notes": ["Charges from +2 to −2 were calculated, in a supercell of 48 atoms whose images lie 12.0 Å apart. There, at one mean-value k-point, away from Γ, VASP relaxed 13 defect structures with PBEsol, and then, with r²SCAN+rVV10, the best at each charge that the defect held. A relaxation stops, often at its first step in the second functional, once it is predicted to gain under 4 meV more in the first or 8 meV in the second, and that gain is counted. One that runs out of steps may have up to 50 meV left. The size correction (after Kumagai and Oba) uses a static permittivity of 23 to 30 by axis.", "The band edges are HSE06's, by our DFT code, 0.3 eV apart. Aligned by the mean electrostatic potential, HSE06's valence-band top lies 0.06 eV below r²SCAN+rVV10's, and its conduction-band bottom 0.09 eV above r²SCAN+rVV10's, whose gap is 0.13 eV with the supercell's settings. Spin–orbit coupling is left out, and may narrow that gap by up to a few tenths of an eV. Unless it is said below, a deep level stays put while those edges move, so its depth changes by that edge's shift.", "An electron that might trap itself beside it wasn't sought. Only the nearest neighbours are listed, so longer bonds may be left out.", "The remaining notes are on the crystal's structure and ground state.", "With spin–orbit coupling a gap in r²SCAN+rVV10 is usually too narrow, so it needn't be nearer the real one than the gap without."], "caution": "Some of these results are doubtful; see the notes after them.", "values": {"stable_charges": null, "transition_levels": null, "formation_energy_with_fermi_level_at_valence_band_top_eV": null, "formation_energy_with_fermi_level_in_mid_gap_eV": null}, "structure": {"cell": {"a": 4.184, "c": 24.708}, "sites": [["Sn", "3a", 0, 0, 0], ["Ge", "3a", 0, 0, 0.1752], ["Te", "3a", 0, 0, 0.5974], ["Te", "3a", 0, 0, 0.7841]], "relaxed_in": "r²SCAN+rVV10", "starting_structure": "a calculated one from the Alexandria database"}, "ground_state": {"method": "r²SCAN+rVV10", "program": "our DFT code", "energy_above_hull_meV_per_atom": 63, "magnetic_order": "none"}, "notes_on_the_results": {"notes": ["The defect's levels aren't settled, since not every starting structure settled in the search for a distortion that traps a hole there.", "What follows is what came out all the same, and none of it is settled. The states that are counted give no level in the gap.", "At a charge of 0, it has 6 Te at 2.97 to 3.39 Å, where Ge had 6 Te at 2.81 to 3.26 Å.", "Formation energy, not settled: 0.03 eV with the Fermi level in mid-gap (0.03 eV at the valence-band top and 0.03 eV at the conduction-band bottom), under the conditions of growth that favour the defect most, with chemical potentials, counted from the elements at 0 K, of −0.43 eV for Sn and 0.00 eV for Ge, in equilibrium with solid SnTe from the Materials Project. These energies put the crystal 63 meV per atom above its competing phases of other formulas, so it is taken as level with them, which narrows the chemical potentials' range or fixes them.", "Not every starting structure settled in the search for a distortion that traps a hole at a charge of 0, so a lower state at a charge of +1 may have been missed.", "The remaining notes are on the crystal's structure and ground state.", "Another structure of this formula, one from Alexandria in space group R-3m, lies 27 meV per atom below the crystal.", "In r²SCAN+rVV10, a gap as narrow as this crystal's is often half the real one, or less."]}, "run_times": {"this_property": ["Our DFT code, r²SCAN single point, 2 runs (4 atoms): 3 s (100 k-points) and 6 s (392 k-points) on 4 vCPUs (AMD EPYC).", "Our DFT code, r²SCAN single point with band energies, 6 runs (4 atoms): from 4 s (242 k-points, bands at 9 k-points) to 9 s (242 k-points, bands at 151 k-points) on 4 vCPUs (AMD EPYC), summing to 40 s.", "Our DFT code, HSE06 single point with band energies (4 atoms, 196 k-points, bands at 7 k-points): 1.7 min on 16 vCPUs (AMD EPYC).", "Our DFT code, r²SCAN DFPT Γ-point phonons, permittivity and Born charges with their ground state (4 atoms, 242 k-points, 1,024-point k-mesh for the density and further k-points of its own for the field's response): 35 s on 16 vCPUs (AMD EPYC).", "pydefect, finite-size charge corrections, 15 runs: 2 to 3 s each on 4 vCPUs, summing to 34 s.", "Its runs, timed or not, include those on the perfect crystal, and any on an element, but not those behind its hull of competing phases."]}}